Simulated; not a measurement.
{"formula": "Ba2Ca2BiPO", "space_group": "I4mm", "property": "second-order optical susceptibility", "method": {"name": "r²SCAN perturbation theory to third order, for the electrons at low frequency with the ions held, on the structure from r²SCAN+rVV10", "program": "The DFT code, with our own scripts for the figures over directions", "known_error": "The error of these figures isn't known, since our tests against measurement counted no such run."}, "notes": ["The response has local fields but no excitons, and keeps r²SCAN's own gap, which is about 0.7 eV on its k-mesh, though a mesh can miss the band edges.", "If spin–orbit coupling, which this response leaves out, makes the real gap narrower than r²SCAN's is without it, the electrons' response is probably larger, and if it closes or inverts the gap these values don't hold.", "Where a cation has a lone pair, as Pb, Bi and Sn can, r²SCAN can greatly overstate the polar distortion, as it did in PbTiO₃ and Sn₂P₂S₆.", "The remaining notes are on the crystal's structure and ground state.", "The ground state's two gaps alone don't show whether spin–orbit coupling has inverted the bands.", "Without spin–orbit coupling, the gap in r²SCAN+rVV10 of a compound of Pb, Bi or Po can be far wider than the real one, as it is in PbTe and Bi₂Te₃.", "With spin–orbit coupling a gap in r²SCAN+rVV10 is usually too narrow, unless the bands are inverted, so it needn't be nearer the real one than the gap without."], "caution": "Some of these results are doubtful; see the notes after them.", "structure": {"cell": {"a": 4.769, "c": 17.398}, "sites": [["Ba", "2a", 0, 0, 0], ["Ba", "2a", 0, 0, 0.3401], ["Ca", "4b", 0, 0.5, 0.1563], ["Bi", "2a", 0, 0, 0.7905], ["P", "2a", 0, 0, 0.5407], ["O", "2a", 0, 0, 0.1526]], "relaxed_in": "r²SCAN+rVV10", "starting_structure": "a calculated one from the Open Quantum Materials Database"}, "values": {"powder_d_pm_per_V": null, "largest_d_with_pump_and_harmonic_polarised_alike_pm_per_V": null}, "ground_state": {"method": "r²SCAN+rVV10", "program": "dft", "energy_above_hull_meV_per_atom": 21, "magnetic_order": "none"}, "notes_on_the_results": {"notes": ["This run failed a check, so its figures are only in these notes, as calculated, and aren't given as values. In r²SCAN+rVV10 the least direct gap is only 0.60 eV, under our limit of 0.7 eV, below which a response of third order depends strongly on the gap, and may not be converged.", "d = χ⁽²⁾/2 in pm/V, with x, y and z along a, b and c: d₃₁ = −23.8, d₃₃ = +11.2, and symmetry gives the rest.", "Kurtz and Perry's root mean square over orientations, as for a powder, is 22.4 pm/V. With the pump and its harmonic polarised alike, d reaches 25.6 pm/V, at θ = 58° from z, at any φ.", "The electrons' refractive index at low frequency is 2.963 for light polarised across c and 2.635 along it. Miller's ratio, the powder's d over the cube of the mean susceptibility of 7.17, is 0.061 pm/V. The run bounds its own numerical error at 0.07 pm/V in an entry of d."]}, "run_times": {"this_property": ["r²SCAN DFPT Raman tensors and χ⁽²⁾ with their ground state (7 atoms, 5×5×5 k-mesh, 9×9×9 k-mesh for the density and further k-points of its own for the field's response): 6.4 min on 16 vCPUs (Intel Xeon)."]}}